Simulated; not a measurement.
{"formula": "ScAlTeO6", "space_group": "P-31c", "property": "point defect", "of": {"defect": "Te vacancy"}, "method": {"name": "DD-RSH-CAM supercell at one k-point, with the atoms held where r²SCAN left them after a search in PBEsol, and corrected for its size", "program": "VASP 6.6.1, with our DFT code for the band gap and the permittivities, and pydefect 0.10.1 for the correction"}, "notes": ["Charges from +4 to −6 were calculated, in a supercell of 72 atoms whose images lie 9.9 Å apart. There, at one mean-value k-point, away from Γ, VASP relaxed 80 defect structures with PBEsol, and then, with r²SCAN, the best at each charge that the defect held. A relaxation stops, often at its first step in the second functional, once it is predicted to gain under 4 meV more in the first or 8 meV in the second, and that gain is counted. One that runs out of steps may have up to 50 meV left. The size correction (after Kumagai and Oba) uses a static permittivity of 13.3 to 13.4 by axis.", "Only the nearest neighbours are listed, so longer bonds may be left out.", "In our tests on nine oxides of Zn, Cd or main-group metals, DD-RSH-CAM's gap was always wider than the measured one, by 0.7 eV on average. So this gap may be too wide, and levels may lie nearer one edge or both than is given.", "The remaining notes are on the crystal's structure and ground state.", "The gap in r²SCAN is typically 20 to 30% too narrow, by our tests."], "caution": "Some of these results are doubtful; see the notes after them.", "values": {"host_band_gap_eV": 7.15, "stable_charges": null, "transition_levels": [{"charges": "+3/+1", "above_valence_band_eV": 2.65, "below_conduction_band_eV": 4.5}, {"charges": "+1/0", "above_valence_band_eV": 3.12, "below_conduction_band_eV": 4.03}, {"charges": "0/-2", "above_valence_band_eV": null, "below_conduction_band_eV": null}, {"charges": "-2/-4", "above_valence_band_eV": null, "below_conduction_band_eV": null}, {"charges": "-4/-5", "above_valence_band_eV": null, "below_conduction_band_eV": null}, {"charges": "-5/-6", "above_valence_band_eV": 5.11, "below_conduction_band_eV": 2.04}]}, "structure": {"cell": {"a": 4.957, "c": 9.149}, "sites": [["Sc", "2b", 0, 0, 0], ["Al", "2c", "1/3", "2/3", 0.25], ["Te", "2d", "2/3", "1/3", 0.25], ["O", "12i", 0.0026, 0.355, 0.1361]], "relaxed_in": "r²SCAN", "starting_structure": "a calculated one from the Alexandria database"}, "ground_state": {"method": "r²SCAN", "program": "our DFT code", "energy_above_hull_meV_per_atom": 24, "magnetic_order": "none"}, "notes_on_the_results": {"notes": ["VASP then ran DD-RSH-CAM on twelve of the defect's structures and on the perfect cell, with the atoms held. Those are the states that were stable in r²SCAN or might become so, and the hybrid hasn't tested any other charge. The valence-band top is the perfect cell's highest level, moved by r²SCAN's step from its k-point to the true top, and the gap of 7.2 eV is DD-RSH-CAM's by our DFT code. These values leave out spin–orbit coupling, which hardly changes the ground state's gap. DD-RSH-CAM's share of exact exchange falls from 100% at short range to 26% at long range, which is the inverse of the crystal's electronic permittivity, and is half way between at 0.3 Å.", "A hybrid can put a charge's structures and spins in another order than r²SCAN does, and tends to favour bonds between anions. So any other one that r²SCAN had relaxed was to be repeated too, if by r²SCAN's differences of energy it would come within 0.2 eV of being stable in DD-RSH-CAM, or within 0.8 eV where it has more such bonds than r²SCAN's choice. That added one run, at a charge of +3, but that changes none of the stable states.", "The level (+3/+1) lies 2.65 eV above the valence-band top and 4.50 eV below the conduction-band bottom. It takes more than one electron at once (negative U), and there the charge +2 lies 0.57 eV higher. (+1/0) lies 3.12 eV above the valence-band top and 4.03 eV below the conduction-band bottom. (−5/−6) lies 5.11 eV above the valence-band top and 2.04 eV below the conduction-band bottom.", "At a charge of −6, its 6 nearest O (at first 1.92 Å away) move about 0.25 Å outwards. At a charge of −5, with one unpaired electron and 86% of the atoms' spin on one O, its 6 nearest O (at first 1.92 Å away) move about 0.2 Å outwards. At a charge of −4, its 6 nearest O (at first 1.92 Å away) move by up to 0.3 Å outwards and 0.2 Å inwards, and two O have formed a bond of 1.48 Å. At a charge of −2, one O atom nearby moves 1.7 Å, into the empty site, and then has 2 O at 1.43 to 1.51 Å. At a charge of 0, its 6 nearest O (at first 1.92 Å away) move about 0.15 Å inwards, and 6 atoms have between them formed 3 O–O bonds of 1.48 Å.", "At a charge of −3, DD-RSH-CAM leaves a force of 3.5 eV/Å, net of any in the perfect cell, on an atom of a localised state that misses being stable by 0.44 eV, so that state might gain up to some tenths of an eV by relaxing. With self-interaction taken out, the study in r²SCAN traps a hole 3.66 eV from the valence-band top, at a charge of −5. Methods can differ by half an eV or more on such a carrier, even on one structure.", "At a charge of 0 at least one starting structure didn't settle, or rearranged the whole cell, and is left out. At a charge of −4 or above, the vacancy's holes can bond the anions around it in many ways. So further starting structures brought those anions together, or moved one towards the empty site. The most promising new structures, if any, were also relaxed in r²SCAN, and count where it finds them clearly lower. A still lower one isn't ruled out. At a charge of −6 the correction for the cell's size is 8.7 eV. It takes the charge as a point, and hasn't been tested here at so high a charge, so what rests on that state is less sure than usual.", "The study in r²SCAN has these doubts, which the hybrid hasn't tested. With the Fermi level at the conduction-band bottom, Al on Te's site and a distant vacancy of Al together cost 5.6 eV less, so there this vacancy may turn into such a pair.", "Separate calculations, on this crystal or similar ones, suggest that, at a charge of −2, −3, −4, −5 or −6, the vacancy may have a lower structure than this search found. So the values that this is estimated to change most aren't given, and others may be off by some tenths of an eV. The other values and notes are for the structures that were found, which may persist behind a barrier that wasn't calculated."], "on_the_method": {"known_error": "This sort of defect wasn't checked systematically, but donors' levels deeper than 0.1 eV were 0.4 eV from measured ones on average, and anion vacancies' 0.2 eV."}}, "run_times": {"this_property": ["Our DFT code, r²SCAN DFPT permittivity and Born charges with their ground state (18 atoms, 75 k-points, further k-points of its own for the field's response): 13 s on 16 vCPUs (AMD EPYC).", "Our DFT code, RPA@r²SCAN dielectric matrix at one q-point with its ground state (18 atoms, 4 k-points, 812 empty bands, 150 eV screening cutoff): 11 s on 16 vCPUs (AMD EPYC).", "Our DFT code, DD-RSH-CAM single point (18 atoms, 32 k-points): 19 s on 16 vCPUs (Intel Xeon).", "Our DFT code, DD-RSH-CAM's screened stand-in single point with band energies (18 atoms, 32 k-points, bands at 3 k-points): 35 s on 16 vCPUs (AMD EPYC).", "Our DFT code, r²SCAN single point (18 atoms, 75 k-points): 7 s on 4 vCPUs (AMD EPYC).", "Our DFT code, HSE06 single point with band energies (18 atoms, 32 k-points, bands at 3 k-points): 35 s on 16 vCPUs (AMD EPYC).", "Our DFT code, r²SCAN single point with band energies (18 atoms, 144 k-points, bands at 4 k-points): 12 s on 4 vCPUs (AMD EPYC).", "Our DFT code, r²SCAN DFPT Γ-point phonons, permittivity and Born charges with their ground state (18 atoms, 75 k-points, further k-points of its own for the field's response): 35 s on 16 vCPUs (AMD EPYC).", "pydefect, finite-size charge corrections, 113 runs: 1 to 3 s each on 4 vCPUs, summing to 4.2 min.", "Its runs, timed or not, include those on the perfect crystal, and the semilocal search for the defect's structures."]}}